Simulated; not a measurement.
{"formula": "TaCo4Au", "space_group": "F-43m", "property": "Mössbauer parameters", "of": {"nucleus": "197Au"}, "method": {"name": "r²SCAN", "program": "dft", "known_error": "In our tests on ten salts, and no alloy, its splittings missed the measured ones by 0.4 mm/s on average, and by as much where they were small."}, "notes": ["The parameters are for atoms at rest. They are calculated with harder PAW data than usual. Velocities are for the γ ray of 77.3 keV.", "The hyperfine field rests on the calculated magnetic order, leaves out its orbital and dipolar parts, which can be as large, and isn't given as a value. It has hardly been tested at this nucleus, and may be several times off.", "The values leave out spin–orbit coupling.", "The remaining notes are on the crystal's structure and ground state.", "r²SCAN puts the magnetic metals Cr, Fe and Co too low in energy beside many of their compounds, so one that has been made can seem unstable, most of all where that element is among its competing phases.", "r²SCAN can give a metal moments that are too large, or that the real one lacks, and can choose the wrong order."], "structure": {"cell": {"a": 6.743}, "sites": [["Ta", "4a", 0, 0, 0], ["Co", "16e", 0.6259, 0.6259, 0.6259], ["Au", "4c", 0.25, 0.25, 0.25]], "relaxed_in": "r²SCAN", "starting_structure": "a calculated one from the Alexandria database"}, "values": {"sites": {"Au": {"isomer_shift_mm_per_s": null, "quadrupole_splitting_mm_per_s": 0, "contact_hyperfine_field_T": null}}}, "ground_state": {"method": "r²SCAN", "program": "dft", "energy_above_hull_meV_per_atom": 25, "magnetic_order": "ferromagnetic"}, "notes_on_the_results": {"notes": ["At Au the isomer shift comes out as +2.31 mm/s.", "At Au the calculation gives a contact hyperfine field of +54.8 T, counted as positive along the crystal's net spin moment.", "By Löwdin's projections, Au's d orbitals hold 9.57 electrons. These counts move charge from anions to cations, so they compare only between sites with like neighbours, and to about 0.03 electron.", "The isomer shift is against a source in Pt, from the density at the nucleus by a straight line that is fitted to the measured shifts of 12 sites. It misses those by nearly a fifth of their range, so the shift isn't given as a value."]}, "run_times": {"this_property": ["r²SCAN single point with electric field gradients, 2 runs (6 atoms, spin-polarised, 800 eV cutoff): 98 s (14×14×14 k-mesh) and 2.4 min (17×17×17 k-mesh) on 4 vCPUs (AMD EPYC).", "r²SCAN single point (6 atoms, 11×11×11 k-mesh, spin-polarised): 94 s on 4 vCPUs (Intel Xeon).", "Together these used 22 vCPU-minutes."]}}